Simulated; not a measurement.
{"formula": "La2PtZn4Ge3", "space_group": "P-4m2", "property": "optical response and colour of a metal", "method": {"name": "r²SCAN", "program": "dft", "known_error": "In our tests on 21 metals, its reflectance near 633 nm missed the measured one by 4 percentage points in the median, but by 19 to 28 in copper, TiN and AuAl₂, and in an earlier test by 38 in VN."}, "notes": ["The spectrum is that of independent particles, without local fields or spin–orbit coupling. The free electrons' damping isn't calculated, but taken as 0.1 eV. The transitions between bands are smeared by 0.1 eV, and their lifetimes, which would smooth peaks and dips, are left out.", "A reflectance is a flat surface's at normal incidence, and the colour is that of its mirror reflection in daylight. They and ε are means over polarisations. The film is free-standing and has that mean ε, and the sunlight is AM1.5G. The sphere is far smaller than the wavelength, and a value for a range is a mean over photon energy.", "r²SCAN misplaces the f levels of La, so the transitions from or to them are unreliable.", "The lowest plasmon is taken as the first energy at which ε₁ rises through zero with an ε₂ under 2, or under 5 if that zero is sharp. The strongest peak of energy loss can lie far higher. Over 8 eV ε₁ often grazes zero, so the plasmon can be many eV wide, and another zero could have counted. Its energy hasn't been tested against measurement."], "values": {"unscreened_plasma_energy_of_free_electrons_eV": 3.76, "least_unscreened_plasma_energy_over_polarisations_eV": 2.25, "polarisation_of_plasmon_and_onset": "across c", "lowest_plasmon_eV": 13.57, "interband_onset_eV": null, "reflectance_percent": {"450 nm": 52, "550 nm": 54, "633 nm": 55, "650 nm": 55}, "permittivity_at_633_nm": {"ε1": 4.5, "ε2": 25}, "interband_ε2": {"0.5 eV": 41, "0.75 eV": 25, "1 eV": 23, "1.25 eV": 22, "1.5 eV": 23, "2 eV": 25, "3 eV": 17, "5 eV": 8.4}, "colour_CIELAB": {"L*": 79, "a*": 0, "b*": 2, "C*": 2}, "sunlight_absorbed_by_an_opaque_piece_percent": 45, "daylight_through_a_10_nm_film_percent": 19, "width_of_hyperbolic_range_eV": 0.0, "absorption_of_a_small_sphere_in_water_um2_per_um3": {"400 to 700 nm": 12, "700 to 1350 nm": 5.0}, "mean_interband_ε2_from_800_to_2500_nm": 26}, "structure": {"cell": {"a": 4.284, "c": 10.574}, "sites": [["La", "2g", 0, 0.5, 0.245], ["Pt", "1a", 0, 0, 0], ["Zn", "1c", 0.5, 0.5, 0.5], ["Zn", "1d", 0, 0, 0.5], ["Zn", "2g", 0, 0.5, 0.8707], ["Ge", "1b", 0.5, 0.5, 0], ["Ge", "2g", 0, 0.5, 0.6368]], "relaxed_in": "r²SCAN", "starting_structure": "a calculated one from the Alexandria database"}, "ground_state": {"method": "r²SCAN", "program": "dft", "energy_above_hull_meV_per_atom": 59, "magnetic_order": "none"}, "notes_on_the_results": {"notes": ["The free electrons' plasma energy is 3.76 eV (4.3 across c and 2.2 along c). The plasmon is given for light polarised across c, where the crystal conducts best. That polarisation's ε₁ first rises through zero at 1.07 eV, but with an ε₂ of 19 that is too damped to count as a plasmon. The lowest zero that is sharp, or has little loss, is the plasmon at 13.57 eV.", "For light polarised across c, the ε₂ of the transitions between bands is already over 1 at 0.3 eV, the lowest energy that is looked at, so no onset is given. A clear window, in which it stays under 1 just above the plasmon, is looked for only where the plasmon lies under 5 eV.", "At 633 nm, by axis, ε is 7.3 + 24i across c and −1.0 + 29i along c. Depending on the polarisation, it reflects 53% across c and 60% along c, a contrast of 7 points.", "The absorption of a small sphere of it in water has no strong, clear peak between 0.5 and 5 eV, but rises to 64 μm² per μm³ by 5 eV. The sphere's plasmon needs ε₁ near −3.5 and a small ε₂.", "From 2.94 eV to 3.91 eV, ε₁ is negative for one polarisation and positive for another, and that is the widest of several such stretches. But to count as hyperbolic it has to be larger in size than ε₂ in both, and no such range is 0.05 eV wide. Within that stretch it comes nearest at 3.36 eV, where ε is −5.2 + 17i across c and 2.5 + 12i along c."]}, "run_times": {"this_property": ["r²SCAN single point with independent-particle optics (10 atoms, 294 k-points, 147-point k-mesh for the optics, 153 bands, k·p interpolation between the k-points): 80 s on 4 vCPUs (AMD EPYC)."]}}